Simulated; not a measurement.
{"formula": "In15Sn4Bi", "space_group": "P4/mmm", "property": "plasma frequency and Fermi velocity", "method": {"name": "r²SCAN", "program": "The DFT code and BoltzTraP2 26.3.1", "known_error": "In our tests on 28 metals, its plasma frequencies missed the measured ones by 13% in the median and were mostly too high, most of all in the magnets Fe and FeSn, at 1.7 and 2.6 times the measured."}, "notes": ["The sums over the Fermi surface are at 300 K, without spin–orbit coupling. The plasma frequency is Drude's, unscreened. All electrons are taken to have one mean free path λ, which isn't calculated. Correlations that make electrons heavier are left out.", "The remaining notes are on the crystal's structure and ground state.", "r²SCAN puts grey tin, the reference for Sn, about 0.1 eV per atom too far below white tin, the metal (against the real difference in Mehl et al., arXiv:2010.07168). So a metal's formation energy can be about 0.1 eV too high for each Sn atom, as our fit to measured intermetallics also finds, with a wide scatter. That changes its energy above the hull only where elemental Sn is a competing phase."], "caution": "Some of these results are doubtful; see the notes after them.", "structure": {"cell": {"a": 4.977, "c": 21.74}, "sites": [["In", "1a", 0, 0, 0], ["In", "2e", 0, 0.5, 0.5], ["In", "2g", 0, 0, 0.2022], ["In", "2g", 0, 0, 0.4006], ["In", "4i", 0, 0.5, 0.1039], ["In", "4i", 0, 0.5, 0.3021], ["Sn", "2h", 0.5, 0.5, 0.2043], ["Sn", "2h", 0.5, 0.5, 0.4012], ["Bi", "1c", 0.5, 0.5, 0]], "relaxed_in": "r²SCAN", "starting_structure": "a calculated one from the Alexandria database"}, "values": {"plasma_frequency_eV": 7.83, "rms_fermi_velocity_1e5_m_per_s": 11.8, "resistivity_times_mean_free_path_1e-16_ohm_m2": 10.1, "lowest_plasma_frequency_eV": 7.8, "highest_plasma_frequency_eV": 7.88, "resistivity_times_mean_free_path_along_best_axis_1e-16_ohm_m2": 9.85, "resistivity_times_mean_free_path_along_worst_axis_1e-16_ohm_m2": 10.5}, "ground_state": {"method": "r²SCAN", "program": "dft", "energy_above_hull_meV_per_atom": 79, "magnetic_order": "none"}, "notes_on_the_results": {"notes": ["The plasma frequency is 7.80 eV in the ab plane and 7.88 along c, with a root mean square of 7.83. On their own k-mesh, these sums have 0.45 states per eV and atom at the Fermi level.", "The resistivity times λ is 9.85 × 10⁻¹⁶ Ω m² in the ab plane and 10.5 along c, with a harmonic mean of 10.1.", "A check of the slopes at some points suggests that the interpolation makes the plasma frequency about 5% too low."]}, "run_times": {"this_property": ["r²SCAN single point with band energies, 29 runs (20 atoms, 98 k-points): from 11 s (bands at 56 k-points) to 6.2 min (bands at 1,212 k-points) on 16 vCPUs, summing to 75 min.", "BoltzTraP2, band interpolation and Boltzmann transport, 6 runs (20 atoms): from 6 s (11 bands, 30 irreducible k-points) to 59 s (12 bands, 1,890 irreducible k-points) on 4 vCPUs (AMD EPYC), summing to 2.2 min.", "BoltzTraP2, band interpolation and Boltzmann transport, 2 runs (20 atoms, 12 bands): 3.1 min (4,914 irreducible k-points) and 17 min (13,338 irreducible k-points) on 32 vCPUs.", "Together these used 31 vCPU-hours."]}}